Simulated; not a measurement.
{"material": "A free film of monoclinic (P2₁/c) Hf0.5Zr0.5O2 with (001) faces, 6 layers of cations thick, at its crystal's own lattice, bare", "series": ["A free film of a compound in the phase monoclinic (P2₁/c) with (001) faces, 6 layers of cations thick, at its crystal's own lattice, bare. What changes is the compound.", "A free film of Hf0.5Zr0.5O2, about 1.5 nm thick, at its crystal's own lattice, bare. What changes is the phase and its face.", "A free film of monoclinic (P2₁/c) Hf0.5Zr0.5O2 with (001) faces, at its crystal's own lattice, bare. What changes is the thickness.", "A free film of monoclinic (P2₁/c) Hf0.5Zr0.5O2 with (001) faces, 6 layers of cations thick, bare. What changes is the strain.", "A free film of monoclinic (P2₁/c) Hf0.5Zr0.5O2 with (001) faces, 6 layers of cations thick, at its crystal's own lattice, with both faces ended alike. What changes is the ending.", "A free film of monoclinic (P2₁/c) Hf0.5Zr0.5O2 with (001) faces, 6 layers of cations thick, at its crystal's own lattice, bare. What changes is the cell, in which a larger one allows more reconstructions.", "A free film of Hf0.5Zr0.5O2 with faces that come from the fluorite cube's {100}, 6 layers of cations thick, at its crystal's own lattice, bare. What changes is the phase and its face."], "method": "Plane-wave PAW DFT in VASP 6.6.1, with static nuclei and a 600 eV cutoff, on a neutral periodic film of Hf6Zr6O24 with 14 Å of vacuum and a dipole correction. It was cut from the crystal's r²SCAN+rVV10 structure (indexed on a cell of 5.109, 5.208 and 5.269 Å at 90.0°, 99.2° and 90.0°), with a face of 5.109 × 5.208 Å at 90.0°. Hf and Zr fill alternate planes, which cross the film. Energies are on a 2×2 k-mesh that is shifted off Γ. Levels are on a 2×2 one with Γ, which can miss a band's edge, and so are HSE06's energies, as differences from r²SCAN+rVV10's. One-shot HSE06 is HSE06's energy and levels on r²SCAN+rVV10's orbitals, without self-consistency. There is no vibrational energy, substrate or electrode. The learned potential PET-MAD, with an electrostatic term of ours, relaxed 324 arrangements of a face on 1 cut between the layers of cations, with the inside held, and then 10 whole films. It also relaxed 5 starts made from the forms that like films take at another thickness or strain, in a smaller cell or in a like compound, or from its own with Hf and Zr exchanged. With steps from PET-MAD, r²SCAN+rVV10 relaxed 1 structure. No larger cell was searched, and no other phase unless this film or a like one fell into it. Every atom was free, with no symmetry. The other functionals' values are single points on that structure and on its crystal's. Quantum ESPRESSO's are from its version 7.5, on PseudoDojo's norm-conserving files at 90 Ry. By our own marks, a film keeps its phase if at most a twentieth of its middle layers' bonds break, as few are new, and as vectors they lie within 0.42 Å of the crystal's on average. A bond that moves by over 1.2 Å counts as broken.", "known_errors": ["r²SCAN+rVV10's bare surface energies, as means over Wulff shapes, against 17 measured on oxides, nearly all by calorimetry on powders: 28% off on average (our mark is 25%), and 7 are too large in size; the changes between them are 79% off (mark 50%), and 37 of 49 go the right way. This missed our marks. The measurements disagree too: monoclinic ZrO2 has 3.45 J/m² by its heat of solution (Radha et al., 2009), and 1.93 by that of adsorbing water (Drazin and Castro, 2015).", "r²SCAN+rVV10's shifts of the outer atoms, against 18 from diffraction on TiO2, Al2O3, MgO and ZnO: 64% off on average (our mark is 40%), and 12 are too large in size; 16 of 18 have the right sign. This missed our marks.", "The crystals' ionisation energies in HSE06, one-shot or self-consistent, against 9 from photoemission on oxides and GaN: 7% off on average (our mark is 10%), and 3 are too large in size; the changes between them are 71% off (mark 50%), and 24 of 27 go the right way. This missed our marks.", "A search with twice the effort, from another seed, found a lower form, by over 0.02 J/m², in 0 of 40 bare films that keep their phase. The largest gain was 0.00 J/m², or 0% of their mean surface energy.", "The records give the forms so found, but a film with no such start may have missed as much.", "In PBEsol, Quantum ESPRESSO's energies for each area differ from VASP's by 1.1% on average, in 82 of our bare films.", "On average over the 306 of our bare Hf0.5Zr0.5O2 films that had both, one-shot HSE06 differs from self-consistent HSE06 by 0.2% in the energy for each area, +0.05 eV (+0.6%) in the ionisation energy and +0.13 eV (+2.4%) in the gap."], "thickness_at_the_crystal's_density_nm": 1.56, "r²SCAN+rVV10_phase": "Of the 42 bonds that its middle has as cut, it has broken 0, and it has made 0 new. As vectors they lie 0.13 Å from the crystal's. The coordination there is 6.6. So it keeps its phase.", "energies": {"about": "The film's energy over that of its crystal, for the area of its two faces, so it's their mean.", "surface_energy_J_per_m2": {"r²SCAN+rVV10": 1.924, "r²SCAN": 1.67, "PBEsol": 1.619, "LDA": 1.906, "one-shot HSE06": 1.543, "HSE06": 1.541, "PBEsol in Quantum ESPRESSO": 1.619, "spread_as_percent_of_the_main_value": 20}, "the_compound's_usual_phase": "monoclinic (P2₁/c)", "the_film's_energy_over_that_phase's_crystal_meV_per_cation": {"r²SCAN+rVV10": 532.9, "r²SCAN": 462.4, "PBEsol": 448.2, "LDA": 527.7, "one-shot HSE06": 427.2, "HSE06": 426.5}, "its_own_crystal's_part_of_that_meV_per_cation": {"r²SCAN+rVV10": 0.4, "r²SCAN": 0.3, "PBEsol": 0.1, "LDA": 0.3, "one-shot HSE06": 0.1, "HSE06": 0.1}}, "r²SCAN+rVV10_stress": {"about": "The film's stress beyond its crystal's, as the mean of its two faces. It's positive where a face would shrink, and x is along the cell's first axis.", "surface_stress_N_per_m": {"xx": 2.92, "yy": 4.26, "xy": 5.48}}, "levels_eV": {"the_top's_vacuum_over_the_bottom's": {"r²SCAN+rVV10": 0.1, "r²SCAN": 0.1, "PBEsol": 0.1, "LDA": 0.08, "HSE06": 0.1}, "about_the_edges": "Against the vacuum beside each face. The film's own edges are its last filled and first empty levels, wherever in the film they lie. The crystal's edges are those of the bulk, placed by the mean potential at the middle layers' cations, so they leave out surface states and confinement.", "the_film's_own_edges": {"r²SCAN+rVV10": {"top": {"ionisation_energy": 7.32, "electron_affinity": 3.45}, "bottom": {"ionisation_energy": 7.22, "electron_affinity": 3.35}, "gap": 3.87}, "one-shot HSE06": {"top": {"ionisation_energy": 8.08, "electron_affinity": 3.0}, "bottom": {"ionisation_energy": 7.98, "electron_affinity": 2.9}, "gap": 5.08}, "HSE06": {"top": {"ionisation_energy": 8.03, "electron_affinity": 3.06}, "bottom": {"ionisation_energy": 7.93, "electron_affinity": 2.97}, "gap": 4.96}}, "the_crystal's_edges": {"r²SCAN+rVV10": {"top": {"ionisation_energy": 7.73, "electron_affinity": 3.41}, "bottom": {"ionisation_energy": 7.62, "electron_affinity": 3.3}, "gap": 4.32}, "one-shot HSE06": {"top": {"ionisation_energy": 8.46, "electron_affinity": 2.95}, "bottom": {"ionisation_energy": 8.36, "electron_affinity": 2.85}, "gap": 5.51}, "HSE06": {"top": {"ionisation_energy": 8.43, "electron_affinity": 3.02}, "bottom": {"ionisation_energy": 8.33, "electron_affinity": 2.92}, "gap": 5.41}}}, "r²SCAN+rVV10_structure": {"about": "Coordinations are Hoppe's effective ones, with their weighted bond lengths. An anion's charge is Bader's, with its hydrogens'. A face's anions are those down to 1.2 Å under its outer layer of cations.", "space_group_within_0.05_A": "P1", "its_cut_leaves_two_like_faces": true, "the_crystal": {"coordination": 6.7, "bond_A": 2.134, "bader_charge_e": 2.66, "anions": ["4 O on 3 cations at 2.09 Å, -1.31 e", "4 O on 4 cations at 2.20 Å, -1.36 e"]}, "layers_of_cations_from_the_top": {"coordination": [4.9, 6.3, 6.6, 6.6, 6.3, 4.9], "bond_A": [2.061, 2.123, 2.129, 2.129, 2.121, 2.061], "bader_charge_e": [2.6, 2.66, 2.66, 2.66, 2.66, 2.59]}, "spacings_between_them_A": [2.644, 2.633, 2.628, 2.634, 2.642], "their_changes_from_the_crystal's_percent": [1.6, 1.3, 1.0, 1.3, 1.6], "each_face's_anions_and_any_foreign_ones_inside": {"top": ["2 O on 2 cations at 2.03 Å, -1.28 e", "1 O on 3 cations at 2.06 Å, -1.28 e", "1 O on 4 cations at 2.24 Å, -1.37 e"], "bottom": ["2 O on 2 cations at 2.03 Å, -1.27 e", "1 O on 3 cations at 2.05 Å, -1.28 e", "1 O on 4 cations at 2.25 Å, -1.37 e"]}, "cell_A": [[5.109, 0.0, 0.0], [0.0, 5.208, 0.0], [0.0, 0.0, 29.2]], "fractional_positions": {"O": "0.3838 0.7039 0.7608; 0.9335 0.1982 0.7495; 0.8659 0.7030 0.7044; 0.4669 0.2504 0.6903; 0.3965 0.7651 0.6726; 0.0146 0.3202 0.6556; 0.9262 0.8210 0.6157; 0.5522 0.2552 0.5963; 0.4649 0.7434 0.5843; 0.0979 0.1820 0.5647; 0.0062 0.6776 0.5263; 0.6355 0.2445 0.5053; 0.5459 0.7560 0.4945; 0.1801 0.3193 0.4748; 0.0903 0.8224 0.4360; 0.7156 0.2603 0.4156; 0.6292 0.7487 0.4034; 0.2585 0.1878 0.3856; 0.1751 0.6819 0.3443; 0.7814 0.2334 0.3275; 0.7165 0.7457 0.3094; 0.3175 0.2946 0.2968; 0.2606 0.8024 0.2504; 0.8022 0.2842 0.2392", "Zr": "0.6241 0.9543 0.7306; 0.6885 0.5444 0.6416; 0.7704 0.9575 0.5519; 0.8544 0.5431 0.4619; 0.9417 0.9564 0.3711; 0.0270 0.5329 0.2776", "Hf": "0.1604 0.4659 0.7210; 0.2477 0.0453 0.6289; 0.3337 0.4580 0.5382; 0.4178 0.0452 0.4483; 0.4973 0.4580 0.3586; 0.5617 0.0447 0.2712"}}, "run_times": ["a search of the faces with the learned potential PET-MAD, 2 runs (36 atoms): 219 to 323 s each on 16 vCPUs (AMD EPYC, Intel Xeon).", "relaxations with the learned potential PET-MAD (36 atoms): 45 s on 8 vCPUs (AMD EPYC).", "a film's PBEsol single point in Quantum ESPRESSO (36 atoms): 506 s on 16 vCPUs (AMD EPYC).", "a crystal's PBEsol single point in Quantum ESPRESSO (12 atoms): 38 s on 8 vCPUs (AMD EPYC)."]}